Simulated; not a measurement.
{"property": "segregation of a dopant, solute or vacancy to a planar fault", "host": "Cu", "host_structure": "fcc", "fault": "intrinsic stacking fault on (1 1 1)", "guest": "Se on a site of Cu", "series": ["Guests on sites of Cu at the intrinsic stacking fault on (1 1 1) in fcc Cu"], "definition": "A segregation energy is that of the cell with the guest at a site, less that with it at the reference, 11.4 Å from the fault's middle. A negative one means that the fault binds the guest.", "method": "r²SCAN, with plane waves and PAW, in a fixed periodic cell of 132 sites, in which the faults lie 23 Å apart and the guest 8.8 Å from its images. The learned potential PET-MAD, which knows no charge, relaxed 15 starts, with the guest or its neighbours pushed off each site. r²SCAN relaxed every atom, from each ideal site, keeping each start's symmetry. The plane waves faded out smoothly about a cutoff of 450 eV, with Gaussian smearing of 0.2 eV, and energies are taken to zero width. It was relaxed on 4×4×1 k-points, and its energy is on 7×7×2. The DFT code's search for lower electronic states ran on each final structure, on the coarser mesh, and included magnetic ones. PBEsol and RPBE repeated the main sites as single points on r²SCAN's structures, at 360 and 360 eV. The structures were scaled by 0.997 for PBEsol and 1.027 for RPBE, which brings the pure host to that functional's own volume. There is no spin–orbit coupling, and no vibration or temperature. Neighbours are listed out to 3.08 Å, or to 1.22 times the nearest one's distance if that is more.", "known_errors": "No segregation energy has been checked directly. The changes that they imply in an intrinsic fault's energy missed their check against four measured alloys of Cu and Ag, with 5 to 10% of solute: all fell, as measured, but the median error was 75% (8 mJ/m²), and the three of Cu fell too far. Wider or longer cells, or denser k-meshes, moved the energies of ten substitutional solutes in nonmagnetic elemental metals by 0.005 eV (5%) on average, and at most by 0.02. Larger cells weren't tried in compounds. A search with three times the starts and no symmetry changed one of 13 cases drawn at random, none of them an interstitial, by over 0.01 eV. That was Ni in TiN, by 0.06, which can leave its site in several directions. A metal's expansion is an estimate, corrected by the finer mesh's stress and a guessed stiffness, and can differ by 0.05 Å from its relaxed structure's.", "segregation_energy_on_the_site_nearest_the_fault's_middle_eV": {"r2SCAN": -0.149, "PBEsol": -0.151, "RPBE": -0.114}, "agreement": "The methods agree on the sign. They span 0.037, or 27% of their mean size.", "sites": [{"height_ang": -1.04, "segregation_energy_eV": {"r2SCAN": -0.149, "PBEsol": -0.151, "RPBE": -0.114}, "r2SCAN": {"without_the_guest": {"stacking": "hexagonal", "neighbours_ang": "9 Cu at 2.529, 3 Cu at 2.535", "bader_charge_e": 0.0}, "neighbours_ang": "6 Cu at 2.585, 3 Cu at 2.593, 3 Cu at 2.609", "move_off_the_site_ang": 0.01, "bader_charge_e": -0.54, "segregation_on_the_coarser_mesh_eV": -0.138}}, {"height_ang": -3.1, "segregation_energy_eV": {"r2SCAN": -0.072, "PBEsol": -0.073, "RPBE": -0.053}, "r2SCAN": {"without_the_guest": {"stacking": "cubic", "neighbours_ang": "12 Cu at 2.528", "bader_charge_e": 0.0}, "neighbours_ang": "6 Cu at 2.584, 3 Cu at 2.592, 3 Cu at 2.612", "move_off_the_site_ang": 0.01, "bader_charge_e": -0.53, "segregation_on_the_coarser_mesh_eV": -0.07}}, {"height_ang": -5.17, "segregation_energy_eV": {"r2SCAN": -0.002}, "r2SCAN": {"without_the_guest": {"stacking": "cubic", "neighbours_ang": "12 Cu at 2.528", "bader_charge_e": 0.0}, "neighbours_ang": "6 Cu at 2.583, 3 Cu at 2.599, 3 Cu at 2.604", "move_off_the_site_ang": 0.0, "bader_charge_e": -0.53, "segregation_on_the_coarser_mesh_eV": -0.018}}, {"height_ang": -9.3, "segregation_energy_eV": {"r2SCAN": 0.002}, "r2SCAN": {"without_the_guest": {"stacking": "cubic", "neighbours_ang": "12 Cu at 2.528", "bader_charge_e": 0.0}, "neighbours_ang": "6 Cu at 2.584, 6 Cu at 2.602", "move_off_the_site_ang": 0.0, "bader_charge_e": -0.54, "segregation_on_the_coarser_mesh_eV": 0.002}}, {"height_ang": 11.36, "role": "the reference", "stands_at_eV": 0.0, "r2SCAN": {"without_the_guest": {"stacking": "cubic", "neighbours_ang": "12 Cu at 2.528", "bader_charge_e": 0.0}, "neighbours_ang": "6 Cu at 2.584, 6 Cu at 2.602", "move_off_the_site_ang": 0.0, "bader_charge_e": -0.54}}], "change_in_the_fault's_energy_for_each_percent_of_those_sites_mJ_per_m2": {"about": "It's an estimate for dilute guests spread at random, with no segregation. One part sums the energies on the 6 atomic planes of Cu nearest the fault, and is uncertain by about 0.9, from the reference alone. The other is from the fault's own stress, as each per cent changes the lattice by +0.225%, taken as alike along all axes.", "r2SCAN": -12.2, "its_parts": {"from_the_sites": -12.9, "from_the_lattice": 0.7}}, "relaxation_volume_at_the_reference_from_the_cell's_pressure_r2SCAN_ang3": 7.7, "clean_fault_r2SCAN": {"energy_mJ_per_m2": 50.4, "expansion_along_the_normal_ang": 0.01, "volume_for_each_site_ang3": 11.43}, "perfect_crystal_r2SCAN": {"space_group": "Fm-3m (225)", "unstrained_cell_to_which_the_indices_refer": {"a_ang": 3.576, "b_ang": 3.576, "c_ang": 3.576, "alpha": 90.0, "beta": 90.0, "gamma": 90.0}, "bulk_modulus_at_fixed_shape_and_sites_GPa": 162}, "structures_r2SCAN": {"about": "The atoms are those nearest the guest, in Å from it, with z along the fault's normal.", "cell_ang": [[7.585, -4.379, 0.0], [0.0, 8.759, 0.0], [0.0, 0.0, 22.719]], "at_a_height_of_-1.04_ang": ["Se 0.000 0.000 0.000", "Cu 1.294 2.238 -0.013", "Cu 2.585 0.002 -0.013", "Cu -1.291 -2.240 -0.013", "Cu 1.291 -2.240 -0.013", "Cu -2.585 0.002 -0.013", "Cu -1.294 2.238 -0.013", "Cu 1.294 0.747 2.120", "Cu 0.000 -1.494 2.120", "Cu -1.294 0.747 2.120", "Cu 1.293 0.746 -2.140", "Cu 0.000 -1.493 -2.140", "Cu -1.293 0.746 -2.140", "Cu -2.539 -1.466 2.083", "Cu 2.539 -1.466 2.083", "Cu 0.000 2.932 2.083", "Cu -2.539 -1.466 -2.102", "Cu 2.539 -1.466 -2.102", "Cu 0.000 2.932 -2.102", "Cu 0.000 0.000 4.149", "Cu -3.792 -2.189 -0.013", "Cu 0.000 4.378 -0.013", "Cu 3.792 -2.189 -0.013", "Cu 1.266 -3.654 2.077", "Cu -2.532 2.924 2.077", "Cu 1.266 -3.653 -2.099", "Cu -2.530 2.923 -2.099", "Cu -1.266 -0.731 -4.169", "Cu 0.000 1.462 -4.169", "Cu 1.266 -0.731 -4.169"], "at_the_reference": ["Se 0.000 0.000 0.000", "Cu 1.292 2.237 0.000", "Cu 2.584 0.000 0.000", "Cu -1.292 -2.237 0.000", "Cu 1.292 -2.237 0.000", "Cu -2.584 0.000 0.000", "Cu -1.292 2.237 0.000", "Cu 1.293 0.747 -2.131", "Cu -1.293 -0.747 2.131", "Cu 1.293 -0.747 2.131", "Cu 0.000 -1.493 -2.131", "Cu 0.000 1.493 2.131", "Cu -1.293 0.747 -2.131", "Cu 2.541 1.467 2.090", "Cu -2.541 -1.467 -2.090", "Cu 0.000 -2.934 2.090", "Cu 2.541 -1.467 -2.090", "Cu -2.541 1.467 2.090", "Cu 0.000 2.934 -2.090", "Cu 3.793 2.190 0.000", "Cu 0.000 4.379 0.000", "Cu 3.793 -2.190 0.000", "Cu 2.529 -2.923 2.080", "Cu 1.267 -3.652 -2.080", "Cu -1.267 3.652 2.080", "Cu -2.529 2.923 -2.080", "Cu 1.266 0.731 4.158", "Cu -1.266 -0.731 -4.158", "Cu 0.000 -1.462 4.158", "Cu 1.266 -0.731 -4.158"]}, "run_times": ["r²SCAN relaxation of the perfect crystal, in the DFT code (1 atoms): 12 s on 8 vCPUs (AMD EPYC).", "r²SCAN relaxation of a fault, with single points of it and of the perfect crystal, in the DFT code (11 atoms): 221 s on 16 vCPUs (AMD EPYC).", "a search of a guest's sites and forms on the learned potential PET-MAD (132 atoms): 71 s on 16 vCPUs (AMD EPYC).", "r²SCAN runs of the wide cell without a guest, in the DFT code, 2 runs (132 atoms): 43 to 160 s each on 16 vCPUs (AMD EPYC).", "r²SCAN relaxation and single point of a guest at one site, in the DFT code, 5 runs (132 atoms): 675 to 1,028 s each on 16 vCPUs (AMD EPYC).", "PBEsol search for the perfect crystal's volume, in the DFT code (1 atoms): 4 s on 8 vCPUs (AMD EPYC).", "PBEsol single points on r²SCAN's structures, in the DFT code, 3 runs (132 atoms): 234 to 814 s each on 16 vCPUs (AMD EPYC).", "RPBE search for the perfect crystal's volume, in the DFT code (1 atoms): 6 s on 8 vCPUs (AMD EPYC).", "RPBE single points on r²SCAN's structures, in the DFT code, 3 runs (132 atoms): 264 to 490 s each on 16 vCPUs (AMD EPYC)."]}